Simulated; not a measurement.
{"formula": "AuScOSe", "space_group": "P222_1", "property": "band gap", "method": {"name": "HSE06, without phonons or spin–orbit coupling, but for the values that name the coupling", "program": "dft", "known_error": "In our tests on 150 semiconductors to which it gave 1 to 4 eV, HSE06 missed the measured gap by 0.3 eV on average, and was up to about 1 eV too narrow in ionic ones."}, "notes": ["HSE06's band edges were sought on its k-mesh, at points where the ground state's bands lie at or near their edges, and where its own levels pointed to a narrower gap. So a place that symmetry doesn't fix is usually taken from those bands, and is only rough.", "The change that spin–orbit coupling makes to the gap is from HSE06 made self-consistent with it.", "Coordinates of k are in the reciprocal axes of the conventional cell."], "structure": {"cell": {"a": 5.471, "b": 10.608, "c": 5.463}, "sites": [["Au", "2a", 0.333, 0, 0], ["Au", "2c", 0, 0.2347, 0.25], ["Sc", "2c", 0, 0.5842, 0.25], ["Sc", "2d", 0.5, 0.4145, 0.25], ["O", "2b", 0.2469, 0.5, 0], ["O", "2b", 0.7471, 0.5, 0], ["Se", "4e", 0.3123, 0.2266, 0.9472]], "relaxed_in": "r²SCAN", "starting_structure": "a calculated one from the Open Quantum Materials Database"}, "values": {"band_gap_eV": 2.16, "gap_type": "indirect", "valence_top_at": "near k = (0.5, 0, 0.46)", "conduction_bottom_at": "zone-boundary point k = (0, 0.5, 0)", "least_direct_gap_eV": 2.21, "least_direct_gap_at": "near k = (0.5, 0, 0.46)", "band_gap_with_spin_orbit_eV": 2.12, "gap_type_with_spin_orbit": "indirect, but nearly direct", "least_direct_gap_with_spin_orbit_eV": 2.14}, "ground_state": {"method": "r²SCAN", "program": "dft", "energy_above_hull_meV_per_atom": 104, "band_gap_eV": 1.58, "band_gap_with_spin_orbit_eV": 1.54, "magnetic_order": "none"}, "notes_on_the_results": {"notes": ["The remaining notes are on the crystal's structure and ground state.", "The crystal's relaxation began in space group P2_1 with 16 atoms in the primitive cell, and ended within 0.03 Å of the higher symmetry of space group P222_1."]}, "run_times": {"this_property": ["HSE06 single point with band energies, 2 runs (16 atoms): 21 s (12 k-points, bands at 2 k-points) and 33 s (36 k-points, bands at 1 k-point) on 16 vCPUs (AMD EPYC).", "HSE06+SOC single point with band energies (16 atoms, 12 k-points, bands at 2 k-points): 93 s on 32 vCPUs (AMD EPYC).", "Together these used 64 vCPU-minutes."]}}